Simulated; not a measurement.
{"formula": "Sc4Rh2Cu3", "space_group": "C2/m", "property": "relaxed structure and formation energy", "method": {"name": "r²SCAN", "program": "dft", "known_error": "On alloys and other crystals with few anions or none in our tests, it missed measured formation enthalpies by 0.05 eV per atom and volumes by 1.5% on average. Its competing phases and elements may have used any of our builds. Put on one zero, their energies agreed within 0.13 meV per atom in nine of ten, but about one magnetic run in fifty ended in another state."}, "notes": ["The hull is built from a list of measured and predicted phases of these elements, in the same method. Most of those were relaxed by a learned potential and then loosely by DFT, which in a few left the potential's cell as it was.", "In our tests the cohesive energies of 22 transition metals missed by 0.4 eV per atom on average, and a compound carries its elements' errors in proportion.", "The states at the Fermi level are averaged over about 0.1 eV.", "A label such as Sc1 counts that element's sites, in the structure's order.", "The formation energy is relative to hcp Sc (ferromagnetic in r²SCAN, unlike the real metal; the moments lower that metal by about 40 meV per Sc atom), fcc Rh and fcc Cu.", "Our list of phases has no other structure of this formula, so none was compared."], "values": {"formation_energy_eV_per_atom": -0.518, "energy_above_hull_meV_per_atom": 101, "cohesive_energy_eV_per_atom": 4.82, "band_gap_eV": 0.0, "states_at_fermi_level_per_eV_per_atom": 0.54, "unenhanced_sommerfeld_coefficient_mJ_per_K2_per_mol_of_atoms": 1.27, "density_g_per_cm3": 6.54, "volume_Å3_per_atom": 16.25, "magnetic_order": "none", "dimensions_of_bonding": 3, "is_polar": false, "nearest_neighbours_Å": {"Cu–Cu": 2.53, "Sc–Cu": 2.68, "Sc–Rh": 2.68}, "neighbours": {"Sc1": "6 Cu at 2.68 to 2.92 Å, 3 Rh (2 at 2.71 and 1 at 2.78 Å) and 4 Sc (1 at 2.99, 2 at 3.13 and 1 at 3.26 Å)", "Sc2": "4 Rh (2 at 2.68, 1 at 2.80 and 1 at 2.85 Å), 4 Cu (2 at 2.72, 1 at 2.78 and 1 at 3.08 Å) and 6 Sc at 3.13 to 3.33 Å", "Rh": "7 Sc at 2.68 to 2.85 Å and 6 Cu (1 at 2.71 and 5 at 3.14 to 3.27 Å)", "Cu1": "8 Sc (4 at 2.72, 2 at 2.78 and 2 at 2.84 Å) and 4 Rh at 3.14 Å", "Cu2": "3 Cu (1 at 2.53 and 2 at 2.66 Å), 6 Sc at 2.68 to 3.08 Å and 3 Rh (1 at 2.71 and 2 at 3.21 Å)"}, "lowest_mixture_of_other_formulas": [{"formula": "ScRh", "space_group": "Pm-3m", "share_of_atoms": 0.444, "formation_energy_eV_per_atom": -1.075, "structure_is_from": "the Materials Project"}, {"formula": "ScCu2", "space_group": "I4/mmm", "share_of_atoms": 0.333, "formation_energy_eV_per_atom": -0.245, "structure_is_from": "the Materials Project"}, {"formula": "ScCu", "space_group": "Pm-3m", "share_of_atoms": 0.222, "formation_energy_eV_per_atom": -0.27, "structure_is_from": "the Materials Project"}], "energy_above_that_mixture_meV_per_atom": 101}, "structure": {"cell": {"a": 7.931, "b": 4.294, "c": 8.623, "beta": 95.21}, "sites": [["Sc", "4i", 0.025, 0, 0.3302], ["Sc", "4i", 0.34, 0, 0.1128], ["Rh", "4i", 0.3153, 0, 0.7807], ["Cu", "2a", 0, 0, 0], ["Cu", "4i", 0.3406, 0, 0.4698]], "relaxed_in": "r²SCAN", "before_relaxation": {"source": "a calculated one from the Alexandria database", "space_group": "C2/m", "cell": {"a": 7.896, "b": 4.373, "c": 8.726, "beta": 93.84}, "sites": [["Sc", "4i", 0.0184, 0, 0.3288], ["Sc", "4i", 0.3383, 0, 0.1119], ["Rh", "4i", 0.3206, 0, 0.785], ["Cu", "2a", 0, 0, 0], ["Cu", "4i", 0.3383, 0, 0.4735]]}}, "notes_on_the_results": {"notes": ["DFT reaches this structure both by itself and after a learned potential has taken the relaxation's first steps. No distortion of lower symmetry was looked for, except any that an order of spins or orbitals brings, so the crystal may be unstable against one.", "No lower state came from starting with parallel or opposed spins."]}, "run_times": {"relaxation_and_ground_state": ["The learned potential PET-MAD, first guess at the structure, which DFT may not use (9 atoms): 22 s on 4 vCPUs (AMD EPYC).", "r²SCAN single point, 3 runs (9 atoms): from 22 s (240 k-points, light settings) to 45 s (72 k-points, spin-polarised) on 4 vCPUs (Intel Xeon), summing to 1.9 min.", "r²SCAN single point, 9 runs: from 5 s (9 atoms, 240 k-points, spin-polarised, light settings) to 21 s (18 atoms, 120 k-points, spin-polarised, light settings) on 16 vCPUs, summing to 1.9 min.", "r²SCAN relaxation, 3 runs (9 atoms): from 8 s (288 k-points, 6 steps) to 37 s (648 k-points, 6 steps) on 16 vCPUs, summing to 67 s.", "r²SCAN relaxation (9 atoms, 96 k-points, 4 steps): 19 s on 4 vCPUs (Intel Xeon).", "r²SCAN single point with band energies (9 atoms, 300 k-points, bands at 390 k-points): 24 s on 16 vCPUs (Intel Xeon).", "Together these used 66 vCPU-minutes."]}}